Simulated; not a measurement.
{"material": "amorphous SiO₂/largely crystalline HfO₂ with an oxide layer of 75% Ag and 25% Mg", "family": "dipole layers between amorphous silica and largely crystalline hafnia", "design": {"dopant": "Mg", "codopant": "Ag", "share": 75}, "added_cations_1e14_per_cm2": {"Ag": 5.44, "Mg": 1.81}, "method": "Learned potentials made this structure. NEP89 quenched the two films, and PET-MAD relaxed them, and then, with every mass set to 25 u, melted the middle of the stack at 5000 K, held it at 3200 K for 4.5 ps, cooled it to 1400 K in 9 ps and then to 100 K, and relaxed it. r²SCAN at 500 eV (PAW, Γ point, dipole correction) then relaxed it for up to 12 steps, towards 0.12 eV/Å. Atoms tagged 0 stayed where the potentials put them, and those tagged 2 moved as one body. The undoped stacks' and crystalline oxides' values were calculated beforehand in the DFT code, with the same PAW files. A threshold shift is the vacuum step of a blank, which is the same stack with a layer of HfO₂, less this stack's.", "check_against_measurements": "This method missed its check: for six elements, differences between mean shifts were 0.32 V off, where 0.25 was allowed and predicting no change gives 0.44. That supports a large change's direction, and not its size. The other quantities are unchecked. No measured shift was compared for Ag.", "limits": "There is no silicon channel, gate metal or fixed charge, and the layer was put at the interface by hand. The potentials have no explicit long-range electrostatics. PET-MAD's energies favour large dipoles more than r²SCAN's do, so it probably exaggerates differences between layers. The slab's free faces can set its gap. The melt's height is fixed by an assumed volume for each oxide, which the added thickness mostly repeats.", "note": "This is one small glass. Its step scatters from glass to glass by 0.6 to 1.2 V, depending on the layer, so only the mean of many is a prediction. A state's shares are as the DFT code divides it among the atoms, and another division would give other shares.", "zero_of_the_shifts": "The blank only adds HfO₂ to HfO₂, which should shift nothing, yet its vacuum step lies 0.26 ± 0.05 V from that of the stack with no layer, for an unknown cause. So the zero of these shifts is unsure by about that much, and those from the blank were mostly more negative than the measured ones.", "threshold_shift_of_all_cells_V": {"mean": -0.831, "standard_error": 0.078, "cells": 123, "mean_from_the_stack_with_no_layer": -0.569}, "r2SCAN": {"vacuum_step_hafnia_less_silica_eV": -0.096, "slab_gap_eV": 2.647, "highest_filled_state_shares": {"O": 0.52, "Si": 0.0, "Hf": 0.03, "Ag": 0.45, "Mg": 0.0}, "lowest_empty_state_shares": {"O": 0.54, "Si": 0.09, "Hf": 0.03, "Ag": 0.33, "Mg": 0.01}, "threshold_shift_V": -1.579, "largest_force_left_eV_per_angstrom": 0.333, "dopants": {"Ag": {"effective_coordination_number": 3.18, "oxygen_bond_angstrom": 2.334, "share_of_its_oxygens_on_Si": 0.33, "share_of_its_oxygens_on_Hf": 0.72}, "Mg": {"effective_coordination_number": 4.3, "oxygen_bond_angstrom": 1.992, "share_of_its_oxygens_on_Si": 0.44, "share_of_its_oxygens_on_Hf": 0.67}}, "Si_O_Si_bridges": 45, "oxygens_on_one_Si": 6, "O_O_bonds": 0}, "structure_from_the_learned_potentials": {"cell_angstrom": [10.5, 10.5, 29.0], "elements": "O O O Si O O O Si Si Si O O O O Si O O O O O O O O O O Si Si O O O Si Si O Si O O Si O O O Si Si Si O Si O O Si O O O O O O O O Si O Si O O Si Si O Si O Si Si O Si O O O Hf O O Hf O O Hf O O O Hf O O Hf Hf Hf O O Hf Hf O O O Hf Hf O O O O O O O Hf O Hf Hf Hf O O O O O O O Hf O O Hf O O Hf O Hf O O O Hf Hf O Hf O O O O O O O O Hf Hf O O O Ag Mg O Ag O O Mg Ag Ag Ag Ag", "tags": "1001110110101101100000101001101011100010000010100111001000101100001101112212211111121222211122112122221221111212122211112211211111112121122221211111111111111", "positions_angstrom": [[8.543, 9.996, 12.267], [8.244, 7.063, 5.446], [1.873, 1.411, 7.265], [2.697, 3.948, 12.42], [9.93, 6.165, 11.401], [2.165, 6.199, 10.44], [1.326, 9.439, 7.534], [8.326, 6.081, 11.18], [9.606, 2.628, 9.862], [7.905, 9.722, 8.741], [8.151, 2.315, 10.559], [9.821, 8.393, 6.724], [7.736, 7.488, 11.791], [1.918, 2.533, 12.755], [4.308, 3.884, 6.654], [1.408, 0.054, 12.082], [5.776, 3.337, 10.411], [9.495, 9.501, 9.071], [7.973, 9.884, 5.531], [5.726, 4.216, 5.931], [7.394, 2.097, 5.798], [3.8, 10.243, 7.759], [10.067, 1.355, 13.329], [7.485, 3.846, 7.847], [7.69, 6.051, 9.672], [7.238, 3.66, 6.235], [0.405, 1.994, 7.014], [1.106, 3.922, 17.207], [7.722, 4.715, 11.812], [1.698, 5.361, 8.001], [4.608, 9.566, 13.349], [2.68, 9.256, 8.382], [3.26, 3.806, 10.837], [2.102, 9.198, 11.577], [0.241, 2.139, 10.872], [7.784, 0.582, 7.86], [1.443, 4.853, 6.47], [3.001, 4.612, 5.96], [1.545, 5.117, 12.534], [8.394, 4.509, 5.456], [8.338, 4.94, 8.705], [3.43, 1.327, 7.655], [1.965, 6.646, 8.94], [0.536, 7.417, 8.997], [7.343, 9.111, 11.69], [4.382, 4.26, 8.258], [9.475, 4.224, 9.612], [0.031, 8.687, 8.127], [7.431, 8.528, 7.703], [2.387, 9.511, 9.977], [3.528, 8.95, 12.276], [6.044, 9.228, 12.627], [0.649, 3.451, 6.378], [0.347, 5.81, 5.667], [7.086, 9.581, 10.135], [4.195, 2.248, 6.567], [9.213, 5.822, 5.982], [9.158, 5.789, 7.609], [7.076, 3.232, 11.445], [9.852, 1.128, 6.134], [4.392, 0.655, 13.4], [0.768, 1.523, 12.271], [8.248, 0.815, 6.307], [3.086, 7.684, 8.321], [8.273, 8.459, 6.287], [10.147, 2.132, 8.41], [1.036, 6.351, 11.628], [4.321, 3.419, 9.68], [3.798, 1.894, 9.127], [9.098, 0.066, 13.721], [1.179, 7.933, 11.994], [4.418, 8.817, 14.776], [9.162, 1.046, 21.278], [5.239, 9.883, 21.979], [7.17, 4.783, 15.008], [3.965, 2.74, 23.177], [5.438, 6.203, 21.666], [5.79, 9.619, 19.968], [9.473, 7.765, 20.803], [1.937, 4.406, 19.068], [0.732, 2.748, 19.526], [8.493, 2.378, 18.722], [1.03, 9.449, 19.624], [2.858, 7.766, 22.923], [4.662, 5.999, 16.18], [1.07, 4.416, 21.484], [5.332, 2.67, 21.636], [7.792, 1.003, 22.815], [0.401, 6.412, 21.466], [9.763, 9.354, 14.505], [9.18, 3.119, 16.03], [8.298, 7.656, 18.912], [2.618, 4.419, 22.786], [3.419, 9.721, 23.372], [8.879, 3.886, 20.952], [7.129, 6.889, 20.585], [10.5, 2.614, 21.743], [7.407, 0.723, 19.385], [6.038, 8.152, 22.468], [6.887, 5.991, 23.164], [3.824, 4.323, 21.141], [6.353, 4.389, 21.259], [6.633, 0.34, 17.642], [8.752, 9.524, 22.777], [1.164, 8.361, 22.014], [2.952, 4.678, 16.185], [3.606, 3.777, 18.237], [3.246, 7.58, 15.896], [7.45, 4.025, 19.32], [8.013, 7.625, 22.338], [3.504, 2.714, 15.923], [9.161, 2.673, 23.296], [8.625, 9.694, 19.561], [1.487, 2.749, 23.349], [1.589, 6.174, 23.227], [1.142, 0.757, 21.808], [1.593, 8.578, 16.429], [6.675, 5.851, 16.573], [6.536, 7.879, 17.854], [6.291, 4.161, 17.659], [10.25, 9.853, 21.215], [3.892, 7.793, 21.265], [2.391, 6.043, 17.635], [7.602, 2.815, 14.821], [6.176, 0.06, 23.554], [4.98, 2.429, 17.491], [4.084, 0.66, 17.906], [10.026, 7.906, 17.891], [3.584, 8.295, 17.883], [1.504, 7.92, 18.411], [10.214, 2.413, 17.552], [1.097, 6.246, 19.636], [7.924, 4.317, 22.662], [2.254, 6.116, 15.025], [6.455, 0.942, 21.25], [8.198, 5.644, 18.381], [0.052, 0.611, 16.994], [6.686, 2.756, 23.145], [9.317, 6.049, 22.674], [3.842, 0.944, 21.301], [4.043, 6.031, 23.185], [5.177, 9.418, 18.175], [2.718, 1.139, 22.947], [5.935, 2.498, 19.501], [7.934, 0.74, 14.606], [3.848, 4.046, 13.498], [8.188, 7.171, 13.965], [10.284, 9.248, 16.337], [8.203, 7.126, 16.044], [2.323, 0.768, 19.302], [6.741, 2.627, 12.882], [5.967, 2.29, 15.708], [4.574, 2.395, 14.251], [2.161, 0.947, 16.446], [4.129, 1.021, 11.245], [7.384, 9.32, 15.823], [9.906, 5.568, 16.182]]}, "structure_after_r2SCAN": {"cell_angstrom": [10.5, 10.5, 29.0], "elements": "O O O Si O O O Si Si Si O O O O Si O O O O O O O O O O Si Si O O O Si Si O Si O O Si O O O Si Si Si O Si O O Si O O O O O O O O Si O Si O O Si Si O Si O Si Si O Si O O O Hf O O Hf O O Hf O O O Hf O O Hf Hf Hf O O Hf Hf O O O Hf Hf O O O O O O O Hf O Hf Hf Hf O O O O O O O Hf O O Hf O O Hf O Hf O O O Hf Hf O Hf O O O O O O O O Hf Hf O O O Ag Mg O Ag O O Mg Ag Ag Ag Ag", "tags": "1001110110101101100000101001101011100010000010100111001000101100001101112212211111121222211122112122221221111212122211112211211111112121122221211111111111111", "positions_angstrom": [[8.692, 9.855, 12.208], [8.244, 7.063, 5.446], [1.873, 1.411, 7.265], [2.758, 3.976, 12.444], [9.93, 6.165, 11.448], [2.162, 6.19, 10.434], [1.326, 9.439, 7.534], [8.305, 6.062, 11.198], [9.659, 2.659, 9.854], [7.905, 9.722, 8.741], [8.218, 2.287, 10.525], [9.821, 8.393, 6.724], [7.711, 7.456, 11.767], [1.973, 2.566, 12.77], [4.308, 3.884, 6.654], [1.425, 0.102, 12.036], [5.825, 3.303, 10.335], [9.495, 9.501, 9.071], [7.973, 9.884, 5.531], [5.726, 4.216, 5.931], [7.394, 2.097, 5.798], [3.8, 10.243, 7.759], [10.036, 1.44, 13.179], [7.485, 3.846, 7.847], [7.691, 6.04, 9.672], [7.238, 3.66, 6.235], [0.405, 1.994, 7.014], [1.5, 3.978, 17.043], [7.744, 4.652, 11.76], [1.698, 5.361, 8.001], [4.688, 9.61, 13.331], [2.68, 9.256, 8.382], [3.326, 3.827, 10.859], [2.133, 9.226, 11.593], [0.357, 2.242, 10.822], [7.784, 0.582, 7.86], [1.443, 4.853, 6.47], [3.001, 4.612, 5.96], [1.585, 5.129, 12.537], [8.394, 4.509, 5.456], [8.338, 4.94, 8.705], [3.43, 1.327, 7.655], [1.965, 6.646, 8.94], [0.536, 7.417, 8.997], [7.394, 9.065, 11.673], [4.382, 4.26, 8.258], [9.504, 4.248, 9.595], [0.031, 8.687, 8.127], [7.431, 8.528, 7.703], [2.414, 9.506, 9.982], [3.546, 8.979, 12.313], [6.1, 9.294, 12.572], [0.649, 3.451, 6.378], [0.347, 5.81, 5.667], [7.104, 9.587, 10.133], [4.195, 2.248, 6.567], [9.213, 5.822, 5.982], [9.158, 5.789, 7.609], [7.106, 3.181, 11.385], [9.852, 1.128, 6.134], [4.438, 0.695, 13.349], [0.831, 1.591, 12.221], [8.248, 0.815, 6.307], [3.086, 7.684, 8.321], [8.273, 8.459, 6.287], [10.147, 2.132, 8.41], [1.054, 6.354, 11.635], [4.345, 3.409, 9.676], [3.798, 1.894, 9.127], [9.274, 0.021, 13.603], [1.198, 7.947, 11.973], [4.625, 8.864, 14.752], [9.462, 1.17, 21.112], [5.539, 10.007, 21.813], [7.439, 4.64, 14.703], [4.265, 2.864, 23.01], [5.738, 6.327, 21.5], [6.112, 9.715, 19.811], [9.775, 7.891, 20.632], [2.348, 4.523, 18.901], [1.057, 2.892, 19.381], [8.845, 2.499, 18.586], [1.335, 9.58, 19.459], [3.158, 7.89, 22.757], [5.028, 5.986, 15.945], [1.37, 4.54, 21.317], [5.632, 2.794, 21.47], [8.092, 1.127, 22.648], [0.701, 6.536, 21.3], [10.221, 9.486, 14.347], [9.468, 3.044, 15.852], [8.589, 7.769, 18.734], [2.918, 4.543, 22.62], [3.719, 9.844, 23.205], [9.182, 4.019, 20.787], [7.417, 7.028, 20.401], [10.8, 2.738, 21.577], [7.745, 0.87, 19.26], [6.338, 8.275, 22.302], [7.187, 6.115, 22.997], [4.124, 4.447, 20.974], [6.653, 4.513, 21.093], [6.83, 0.64, 17.56], [9.052, 9.648, 22.61], [1.464, 8.485, 21.847], [3.333, 4.623, 16.025], [3.992, 3.845, 18.029], [3.559, 7.541, 15.893], [7.761, 4.138, 19.143], [8.313, 7.749, 22.172], [3.906, 2.696, 15.776], [9.461, 2.797, 23.13], [8.94, 9.824, 19.361], [1.787, 2.873, 23.182], [1.889, 6.298, 23.061], [1.442, 0.881, 21.642], [1.914, 8.626, 16.324], [7.082, 5.754, 16.235], [6.962, 8.18, 17.561], [6.706, 4.121, 17.398], [10.55, 9.977, 21.048], [4.192, 7.917, 21.098], [2.822, 6.099, 17.507], [7.94, 2.724, 14.656], [6.476, 0.184, 23.388], [5.385, 2.392, 17.342], [4.303, 0.721, 17.785], [10.332, 8.002, 17.732], [3.916, 8.358, 17.816], [1.827, 8.046, 18.32], [10.559, 2.534, 17.396], [1.448, 6.359, 19.479], [8.224, 4.441, 22.495], [2.447, 6.138, 14.982], [6.755, 1.066, 21.083], [8.429, 5.771, 18.19], [0.401, 0.717, 16.882], [6.986, 2.88, 22.978], [9.617, 6.173, 22.508], [4.142, 1.068, 21.134], [4.343, 6.155, 23.019], [5.469, 9.57, 18.027], [3.018, 1.263, 22.781], [6.258, 2.646, 19.371], [8.078, 0.561, 14.514], [3.911, 4.092, 13.521], [9.423, 7.365, 13.754], [10.64, 9.39, 16.24], [8.574, 6.991, 15.727], [2.53, 1.045, 19.109], [6.752, 2.516, 12.781], [6.312, 2.245, 15.535], [4.945, 2.444, 14.082], [2.45, 1.061, 16.168], [4.166, 1.009, 11.218], [7.565, 9.22, 15.629], [10.789, 6.178, 15.762]]}, "run_times": ["melt and quench of 2 cells with the learned potential PET-MAD, 64 runs (157 atoms): 2,581 to 6,597 s each on 4 vCPUs (AMD EPYC, Intel Xeon).", "r²SCAN relaxation, 125 runs (157 atoms): 120 to 1,118 s each on 16 vCPUs (AMD EPYC, Intel Xeon).", "HSE06 single point, 4 runs (157 atoms): 373 to 488 s each on 16 vCPUs (AMD EPYC)."]}